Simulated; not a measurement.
{"material": "amorphous SiO₂/largely crystalline HfO₂ with an oxide layer of 50% Sc and 50% V", "family": "dipole layers between amorphous silica and largely crystalline hafnia", "design": {"dopant": "Sc", "codopant": "V", "share": 50}, "added_cations_1e14_per_cm2": {"Sc": 3.63, "V": 3.63}, "method": "Learned potentials made this structure. NEP89 quenched the two films, and PET-MAD relaxed them, and then, with every mass set to 25 u, melted the middle of the stack at 5000 K, held it at 3200 K for 4.5 ps, cooled it to 1400 K in 9 ps and then to 100 K, and relaxed it. r²SCAN at 500 eV (PAW, Γ point, dipole correction) then relaxed it for up to 12 steps, towards 0.12 eV/Å. Atoms tagged 0 stayed where the potentials put them, and those tagged 2 moved as one body. The undoped stacks' and crystalline oxides' values were calculated beforehand in the DFT code, with the same PAW files. A threshold shift is the vacuum step of a blank, which is the same stack with a layer of HfO₂, less this stack's.", "check_against_measurements": "This method missed its check: for six elements, differences between mean shifts were 0.32 V off, where 0.25 was allowed and predicting no change gives 0.44. That supports a large change's direction, and not its size. The other quantities are unchecked. Measured with Sc alone, in other stacks: −0.05 V for a whole film of its oxide, with fixed charge taken out (Adachi et al., ECS Transactions 11(4), 157, 2007). No measured shift was compared for V.", "limits": "There is no silicon channel, gate metal or fixed charge, and the layer was put at the interface by hand. The potentials have no explicit long-range electrostatics. PET-MAD's energies favour large dipoles more than r²SCAN's do, so it probably exaggerates differences between layers. The slab's free faces can set its gap. The melt's height is fixed by an assumed volume for each oxide, which the added thickness mostly repeats.", "note": "This is one small glass. Its step scatters from glass to glass by 0.6 to 1.2 V, depending on the layer, so only the mean of many is a prediction. A state's shares are as the DFT code divides it among the atoms, and another division would give other shares.", "zero_of_the_shifts": "The blank only adds HfO₂ to HfO₂, which should shift nothing, yet its vacuum step lies 0.26 ± 0.05 V from that of the stack with no layer, for an unknown cause. So the zero of these shifts is unsure by about that much, and those from the blank were mostly more negative than the measured ones. This layer's mean shift is negative from the blank and positive from the stack with no layer, so the calculation doesn't show which way it moves a threshold.", "threshold_shift_of_all_cells_V": {"mean": -0.174, "standard_error": 0.071, "cells": 126, "mean_from_the_stack_with_no_layer": 0.092}, "r2SCAN": {"vacuum_step_hafnia_less_silica_eV": -2.896, "slab_gap_eV": 1.501, "highest_filled_state_shares": {"Si": 0.03, "O": 0.95, "Hf": 0.0, "Sc": 0.01, "V": 0.0}, "lowest_empty_state_shares": {"Si": 0.01, "O": 0.27, "Hf": 0.03, "Sc": 0.01, "V": 0.69}, "threshold_shift_V": 1.478, "largest_force_left_eV_per_angstrom": 0.102, "dopants": {"Sc": {"effective_coordination_number": 4.05, "oxygen_bond_angstrom": 1.999, "share_of_its_oxygens_on_Si": 0.44, "share_of_its_oxygens_on_Hf": 0.31}, "V": {"effective_coordination_number": 3.9, "oxygen_bond_angstrom": 1.712, "share_of_its_oxygens_on_Si": 0.27, "share_of_its_oxygens_on_Hf": 0.33}}, "Si_O_Si_bridges": 41, "oxygens_on_one_Si": 14, "O_O_bonds": 0}, "structure_from_the_learned_potentials": {"cell_angstrom": [10.5, 10.5, 29.0], "elements": "Si O O Si Si Si Si O O Si Si O Si O O O O O O Si O O Si O O O O Si O Si O Si O O O O O O Si O O O Si O Si O Si Si O Si O Si Si O O Si O O O O O O O Si O Si O O O O O O O O O Hf Hf Hf O O O Hf O Hf O Hf O Hf Hf Hf O O O Hf O O Hf Hf O O Hf Hf O O O Hf O O Hf O O Hf O O O O O Hf Hf O O Hf O O Hf O O Hf Hf O O O O O O O O O O O Hf O O O Sc O O O Sc O V Sc O O O V O Sc O O O V O V O O O O", "tags": "000110000011010101110110011001011111011101001111100011011110010010101010121212222212222122112112112121211122111211212122112212222111211211211122111111111111111111111111", "positions_angstrom": [[0.76, 0.581, 5.694], [4.452, 4.374, 7.86], [8.65, 3.185, 6.583], [3.46, 5.427, 13.173], [9.669, 4.305, 10.399], [4.683, 7.5, 6.393], [5.706, 1.906, 5.786], [0.191, 9.733, 6.4], [2.17, 0.05, 5.041], [8.631, 1.666, 5.994], [6.355, 6.556, 10.418], [2.273, 6.47, 9.64], [9.533, 9.768, 7.543], [6.688, 6.673, 14.538], [4.379, 6.017, 5.78], [8.83, 2.95, 10.863], [1.183, 1.844, 6.619], [3.712, 10.309, 15.232], [4.315, 0.284, 11.62], [8.536, 1.562, 11.636], [5.341, 3.475, 5.522], [5.679, 0.115, 9.487], [5.691, 3.947, 12.073], [3.704, 10.429, 7.296], [3.813, 7.754, 7.749], [2.813, 8.972, 12.585], [9.142, 5.564, 11.221], [9.352, 4.511, 7.187], [2.787, 3.875, 5.883], [2.109, 5.17, 10.65], [4.206, 8.718, 5.403], [1.785, 3.04, 15.839], [10.247, 10.005, 8.975], [4.234, 4.065, 12.772], [5.592, 4.936, 16.295], [7.197, 0.634, 11.42], [7.197, 1.58, 5.243], [4.829, 6.936, 10.069], [3.565, 3.436, 8.922], [6.226, 5.033, 11.015], [8.646, 0.603, 7.236], [3.412, 4.233, 10.306], [1.56, 3.396, 6.83], [2.054, 3.38, 8.376], [3.527, 7.489, 9.334], [2.202, 5.651, 12.194], [2.988, 9.84, 11.255], [4.373, 1.352, 15.418], [3.28, 8.969, 9.916], [7.62, 7.162, 7.542], [9.89, 1.242, 5.0], [4.726, 0.668, 8.326], [5.661, 0.925, 10.952], [4.999, 1.357, 16.883], [8.622, 8.436, 7.539], [0.111, 9.984, 10.572], [7.155, 6.651, 8.993], [3.935, 1.87, 9.161], [7.092, 7.554, 11.416], [9.582, 4.357, 8.783], [0.354, 4.46, 6.551], [1.615, 0.079, 10.846], [4.675, 0.869, 5.066], [4.265, 4.461, 6.235], [9.742, 0.578, 11.384], [3.661, 10.243, 5.671], [0.785, 4.262, 10.61], [8.454, 5.859, 6.958], [10.287, 8.529, 11.138], [5.608, 1.663, 7.403], [5.675, 2.533, 11.272], [6.298, 7.531, 6.655], [4.963, 5.146, 20.337], [6.584, 1.553, 23.997], [7.648, 5.042, 20.15], [5.145, 1.552, 22.471], [6.067, 1.789, 18.51], [10.401, 5.047, 22.467], [6.258, 10.301, 22.184], [9.028, 5.046, 23.935], [3.732, 6.807, 21.992], [10.396, 1.552, 22.468], [9.994, 3.597, 18.125], [5.143, 8.553, 22.477], [3.73, 10.305, 21.989], [7.731, 10.3, 23.569], [8.99, 3.292, 21.984], [3.61, 6.79, 19.806], [7.734, 6.8, 23.57], [7.734, 3.297, 23.567], [1.946, 0.098, 19.002], [6.157, 9.09, 13.655], [3.772, 8.557, 23.949], [1.039, 4.99, 18.689], [7.894, 2.203, 15.875], [8.984, 6.802, 21.985], [3.602, 10.061, 19.888], [8.523, 10.376, 19.881], [1.332, 8.552, 23.996], [10.187, 4.996, 20.316], [2.481, 6.802, 23.574], [8.761, 3.324, 19.853], [6.267, 3.3, 22.176], [10.021, 1.604, 20.28], [2.448, 6.48, 18.027], [3.551, 3.443, 19.954], [1.017, 3.3, 22.176], [6.589, 5.048, 23.997], [3.658, 5.692, 16.515], [7.662, 8.49, 19.913], [8.748, 8.003, 13.967], [2.483, 3.3, 23.57], [7.98, 10.34, 14.909], [3.791, 7.699, 15.717], [1.01, 6.802, 22.183], [4.94, 8.5, 20.254], [1.008, 10.303, 22.183], [8.84, 6.77, 19.842], [2.479, 10.303, 23.573], [9.024, 8.552, 23.94], [4.792, 3.535, 18.428], [6.33, 8.378, 18.318], [3.774, 1.552, 23.946], [3.739, 3.298, 21.988], [6.274, 5.058, 18.621], [6.259, 6.803, 22.186], [1.337, 5.049, 23.996], [10.395, 8.552, 22.469], [5.15, 5.049, 22.473], [9.871, 10.218, 18.377], [4.493, 6.64, 13.038], [7.508, 6.661, 18.243], [8.98, 10.302, 21.982], [7.35, 3.346, 18.235], [2.414, 5.177, 20.178], [6.584, 8.551, 24.0], [2.35, 8.379, 20.001], [6.639, 4.095, 13.468], [1.331, 1.555, 23.998], [4.589, 1.463, 20.087], [0.756, 8.729, 18.732], [1.832, 2.962, 19.218], [3.777, 5.051, 23.942], [9.024, 1.547, 23.942], [0.633, 1.506, 18.516], [10.11, 8.572, 20.387], [6.802, 8.518, 16.387], [4.232, 9.366, 17.93], [8.957, 7.363, 11.936], [8.402, 1.954, 13.245], [3.302, 9.142, 16.482], [4.28, 8.408, 13.653], [10.397, 6.828, 18.473], [7.493, 1.678, 20.11], [0.603, 3.72, 14.98], [7.348, 8.552, 14.698], [4.94, 6.68, 18.195], [9.548, 3.372, 16.112], [0.914, 1.881, 16.594], [5.612, 1.459, 14.361], [1.688, 9.015, 16.811], [7.409, 1.35, 14.533], [3.001, 5.346, 14.725], [6.803, 5.092, 14.935], [2.252, 4.209, 16.958], [6.831, 10.385, 18.516], [3.153, 2.395, 15.199], [8.328, 4.894, 15.597]]}, "structure_after_r2SCAN": {"cell_angstrom": [10.5, 10.5, 29.0], "elements": "Si O O Si Si Si Si O O Si Si O Si O O O O O O Si O O Si O O O O Si O Si O Si O O O O O O Si O O O Si O Si O Si Si O Si O Si Si O O Si O O O O O O O Si O Si O O O O O O O O O Hf Hf Hf O O O Hf O Hf O Hf O Hf Hf Hf O O O Hf O O Hf Hf O O Hf Hf O O O Hf O O Hf O O Hf O O O O O Hf Hf O O Hf O O Hf O O Hf Hf O O O O O O O O O O O Hf O O O Sc O O O Sc O V Sc O O O V O Sc O O O V O V O O O O", "tags": "000110000011010101110110011001011111011101001111100011011110010010101010121212222212222122112112112121211122111211212122112212222111211211211122111111111111111111111111", "positions_angstrom": [[0.76, 0.581, 5.694], [4.452, 4.374, 7.86], [8.65, 3.185, 6.583], [3.627, 5.567, 13.182], [9.734, 4.295, 10.385], [4.683, 7.5, 6.393], [5.706, 1.906, 5.786], [0.191, 9.733, 6.4], [2.17, 0.05, 5.041], [8.631, 1.666, 5.994], [6.416, 6.532, 10.414], [2.325, 6.45, 9.655], [9.533, 9.768, 7.543], [6.956, 6.469, 14.519], [4.379, 6.017, 5.78], [8.941, 2.926, 10.886], [1.183, 1.844, 6.619], [4.126, 10.234, 15.244], [4.489, 0.117, 11.724], [8.69, 1.529, 11.64], [5.341, 3.475, 5.522], [5.705, 0.14, 9.497], [5.812, 3.919, 12.055], [3.704, 10.429, 7.296], [3.813, 7.754, 7.749], [2.812, 9.019, 12.648], [9.171, 5.54, 11.199], [9.352, 4.511, 7.187], [2.787, 3.875, 5.883], [2.188, 5.17, 10.685], [4.206, 8.718, 5.403], [2.292, 2.871, 15.888], [10.296, 10.009, 8.946], [4.42, 4.209, 12.81], [5.919, 4.697, 16.23], [7.297, 0.679, 11.454], [7.197, 1.58, 5.243], [4.878, 6.837, 10.046], [3.568, 3.425, 8.917], [6.35, 4.999, 11.003], [8.646, 0.603, 7.236], [3.454, 4.197, 10.324], [1.56, 3.396, 6.83], [2.054, 3.38, 8.376], [3.587, 7.447, 9.333], [2.34, 5.68, 12.219], [3.051, 9.804, 11.278], [4.862, 1.231, 15.486], [3.397, 8.912, 9.978], [7.62, 7.162, 7.542], [9.89, 1.242, 5.0], [4.726, 0.668, 8.326], [5.751, 0.892, 10.977], [5.476, 1.148, 16.955], [8.622, 8.436, 7.539], [0.238, 9.961, 10.507], [7.204, 6.644, 8.997], [3.926, 1.855, 9.166], [7.148, 7.557, 11.394], [9.582, 4.357, 8.783], [0.354, 4.46, 6.551], [1.737, 0.092, 10.775], [4.675, 0.869, 5.066], [4.265, 4.461, 6.235], [9.848, 0.51, 11.346], [3.661, 10.243, 5.671], [0.841, 4.294, 10.645], [8.454, 5.859, 6.958], [10.474, 8.492, 11.063], [5.608, 1.663, 7.403], [5.649, 2.492, 11.297], [6.298, 7.531, 6.655], [5.5, 4.924, 20.376], [7.118, 1.316, 24.032], [8.176, 4.805, 20.186], [5.68, 1.315, 22.506], [6.624, 1.561, 18.54], [10.936, 4.81, 22.502], [6.792, 10.064, 22.219], [9.563, 4.809, 23.97], [4.266, 6.57, 22.027], [10.93, 1.315, 22.503], [10.517, 3.394, 18.136], [5.678, 8.316, 22.512], [4.264, 10.068, 22.024], [8.265, 10.064, 23.604], [9.524, 3.055, 22.019], [4.152, 6.57, 19.842], [8.268, 6.563, 23.604], [8.269, 3.06, 23.602], [2.501, -0.124, 19.068], [6.469, 8.957, 13.752], [4.307, 8.32, 23.984], [1.573, 4.773, 18.725], [8.488, 1.855, 15.994], [9.518, 6.565, 22.02], [4.154, 9.834, 19.928], [9.082, 10.14, 19.9], [1.866, 8.315, 24.031], [10.724, 4.756, 20.358], [3.015, 6.565, 23.609], [9.305, 3.098, 19.872], [6.801, 3.063, 22.211], [10.568, 1.378, 20.308], [2.934, 6.346, 18.088], [4.086, 3.205, 19.981], [1.552, 3.063, 22.211], [7.124, 4.811, 24.032], [4.08, 5.609, 16.493], [8.208, 8.261, 19.937], [9.021, 7.759, 13.856], [3.017, 3.063, 23.605], [8.462, 10.081, 14.823], [4.332, 7.644, 15.744], [1.544, 6.565, 22.218], [5.486, 8.261, 20.303], [1.542, 10.066, 22.218], [9.365, 6.541, 19.871], [3.013, 10.066, 23.608], [9.559, 8.315, 23.974], [5.347, 3.294, 18.487], [6.867, 8.155, 18.336], [4.308, 1.315, 23.98], [4.274, 3.061, 22.023], [6.793, 4.831, 18.669], [6.793, 6.566, 22.221], [1.872, 4.812, 24.031], [10.929, 8.316, 22.504], [5.684, 4.812, 22.507], [10.439, 9.964, 18.418], [4.598, 6.826, 13.025], [8.032, 6.421, 18.277], [9.515, 10.066, 22.017], [7.888, 3.139, 18.253], [2.964, 4.946, 20.192], [7.119, 8.314, 24.034], [2.898, 8.159, 20.074], [6.837, 3.931, 13.402], [1.866, 1.318, 24.033], [5.151, 1.225, 20.135], [1.33, 8.463, 18.775], [2.37, 2.738, 19.243], [4.312, 4.814, 23.976], [9.558, 1.31, 23.977], [1.186, 1.26, 18.531], [10.659, 8.332, 20.422], [7.315, 8.295, 16.417], [4.799, 9.164, 17.988], [9.065, 7.361, 11.799], [8.736, 1.843, 13.279], [3.837, 9.038, 16.532], [4.48, 8.639, 13.524], [10.907, 6.59, 18.513], [8.044, 1.455, 20.13], [1.084, 3.518, 15.04], [7.686, 8.326, 14.683], [5.459, 6.457, 18.215], [9.985, 3.239, 16.119], [1.533, 1.652, 16.636], [6.121, 1.298, 14.456], [2.229, 8.838, 16.867], [7.907, 1.122, 14.607], [3.255, 5.442, 14.764], [7.098, 4.879, 14.868], [2.745, 4.07, 16.988], [7.396, 10.157, 18.538], [3.711, 2.342, 15.242], [8.636, 4.603, 15.5]]}, "run_times": ["melt and quench of 2 cells with the learned potential PET-MAD, 64 runs (168 atoms): 1,994 to 5,073 s each on 4 vCPUs (AMD EPYC, Intel Xeon).", "r²SCAN relaxation, 128 runs (168 atoms): 128 to 999 s each on 16 vCPUs (AMD EPYC, Intel Xeon).", "HSE06 single point, 4 runs (168 atoms): 721 to 1,553 s each on 16 vCPUs (AMD EPYC, Intel Xeon)."]}